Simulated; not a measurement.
{"formula": "Li2MnSnBr6", "space_group": "R3", "property": "altermagnetism and spin splitting", "method": {"name": "r²SCAN+U+rVV10 (U = 1.7 eV on Mn)", "program": "dft", "known_error": "Its classing of a given order agreed with a second analysis for all 137 antiferromagnets in our tests, so it is as sure as the calculated order and structure."}, "notes": ["These values belong to the calculated collinear order, which may well not be the real one, and another order would have others.", "The values leave out spin–orbit coupling.", "The remaining notes are on the crystal's structure and ground state.", "In our tests on five chlorides and bromides, the gap in r²SCAN with a U was up to 1.5 eV too narrow.", "With spin–orbit coupling a gap in r²SCAN+U+rVV10 is usually too narrow, so it needn't be nearer the real one than the gap without.", "r²SCAN+U+rVV10 can choose the wrong magnetic order, or give one to a crystal that really has none."], "structure": {"cell": {"a": 6.914, "c": 19.048}, "sites": [["Li", "3a", 0, 0, 0], ["Li", "3a", 0, 0, 0.4943], ["Mn", "3a", 0, 0, 0.6858], ["Sn", "3a", 0, 0, 0.191], ["Br", "9b", 0.0019, 0.3382, 0.7548], ["Br", "9b", 0.0139, 0.631, 0.2611]], "relaxed_in": "r²SCAN+U+rVV10 (U = 1.7 eV on Mn)", "starting_structure": "a calculated one from the Alexandria database"}, "values": {"is_altermagnet": false, "largest_spin_moment_within_a_sphere_μB": 4.55}, "ground_state": {"method": "r²SCAN+U+rVV10", "program": "dft", "energy_above_hull_meV_per_atom": 40, "magnetic_order": "antiferromagnetic"}, "notes_on_the_results": {"notes": ["In the calculated order, spins are opposed in 2/3 of the Mn–Mn pairs at 6.91 Å and in 1/3 at 7.50 Å. The real crystal's pattern can be another.", "It isn't an altermagnet, since a translation takes one spin's atoms to the other's, which makes the two spins' bands the same at every k-point. None of the orders that were searched is one."]}}